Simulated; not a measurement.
{"formula": "Ag2HgSiTeSe3", "space_group": "Cm", "property": "second-order optical susceptibility", "method": {"name": "r²SCAN perturbation theory to third order, for the electrons at low frequency with the ions held, on the structure from r²SCAN+rVV10", "program": "The DFT code, with our own scripts for the figures over directions", "known_error": "The error of these figures isn't known, since our tests against measurement counted no such run."}, "notes": ["The response has local fields but no excitons, and keeps r²SCAN's own gap, which is about 0.4 eV on its k-mesh, though a mesh can miss the band edges.", "The values leave out spin–orbit coupling.", "The remaining notes are on the crystal's structure and ground state.", "r²SCAN+rVV10 puts Cu's and Ag's filled d levels too high, so such a compound's gap is typically 0.6 to 1.1 eV too narrow, and can close."], "caution": "Some of these results are doubtful; see the notes after them.", "values": {"powder_d_pm_per_V": null, "largest_d_with_pump_and_harmonic_polarised_alike_pm_per_V": null}, "structure": {"cell": {"a": 8.509, "b": 8.251, "c": 7.282, "beta": 124.3}, "sites": [["Ag", "4b", 0, 0.2202, 0], ["Hg", "2a", 0.4348, 0, 0.4897], ["Si", "2a", 0.9454, 0, 0.4789], ["Te", "2a", 0.3035, 0, 0.7594], ["Se", "2a", 0.828, 0, 0.6915], ["Se", "4b", 0.3619, 0.2784, 0.2511]], "relaxed_in": "r²SCAN+rVV10", "starting_structure": "a calculated one from the Open Quantum Materials Database"}, "ground_state": {"method": "r²SCAN+rVV10", "program": "dft", "energy_above_hull_meV_per_atom": 51, "magnetic_order": "none"}, "notes_on_the_results": {"notes": ["This run failed a check, so its figures are only in these notes, as calculated, and aren't given as values. In r²SCAN+rVV10 the gap is only 0.30 eV, just under our limit of 0.3 eV, below which a response of third order may be far off. In r²SCAN+rVV10 the least direct gap is only 0.36 eV, under our limit of 0.7 eV, below which a response of third order depends strongly on the gap, and may not be converged.", "d = χ⁽²⁾/2 in pm/V, with x along a, y along b and z normal to both: d₁₁ = +166, d₃₁ = +106, d₁₃ = +98.7, d₃₃ = +60.6, d₃₂ = +23.9, d₁₂ = −4.25, and symmetry gives the rest.", "Kurtz and Perry's root mean square over orientations, as for a powder, is 134 pm/V. With the pump and its harmonic polarised alike, d reaches 305 pm/V, at θ = 53° from z and φ = 0° from x.", "The electrons' refractive index at low frequency is 2.996 for light polarised at θ = 6° from z and φ = 180° from x; 3.118 along b; 3.128 at θ = 84° from z and φ = 0° from x (x lies along a, and z is normal to a and b). Miller's ratio, the powder's d over the cube of the mean susceptibility of 8.49, is 0.218 pm/V. The run bounds its own numerical error at 0.82 pm/V in an entry of d.", "A polar vibration, at 6 cm⁻¹, is too near zero to tell whether the crystal would distort.", "The remaining notes are on the crystal's structure and ground state.", "The crystal's relaxation moved far from the starting structure."]}, "run_times": {"this_property": ["r²SCAN DFPT Raman tensors and χ⁽²⁾ with their ground state (8 atoms, 4×4×4 k-mesh, 294-point k-mesh for the density and further k-points of its own for the field's response): 20 min on 16 vCPUs (AMD EPYC)."]}}